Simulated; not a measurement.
{"formula": "VWO4", "space_group": "I4_1md", "property": "infrared spectrum", "method": {"name": "r²SCAN+U (U = 1 eV on V and 3 eV on W), from the harmonic vibrations at Γ and the Born charges, with those charges from Berry phases, and with the electronic permittivity in HSE06", "program": "dft", "known_error": "In our tests of r²SCAN on 200 measured infrared and Raman lines of 41 crystals, half of the frequencies were within 1.6% and nine in ten within 7%, soft ones worst, but no intensity was compared with a measurement; none of those tests was on a magnet."}, "notes": ["In our tests HSE06's electronic permittivity was 5% below the measured one in MnO, and 7 to 25% below PBEsol+U's in four oxides.", "By symmetry, the optical modes are 6B1 + 2B2, seen in Raman spectra alone; 5A1 + 9E, seen in both Raman and infrared spectra; and 2A2, seen in neither.", "Only a few kinds of bond are examined in naming a mode's motion, so it may also stretch others.", "The lines are at their harmonic, transverse frequencies, and a negative one is imaginary. Stability away from Γ wasn't calculated. Intensities are areas, averaged over directions and for a mole of the formula as it's written. A relative one has the largest as 100, and is null where symmetry forbids the line. Brackets give the direction of the field that is absorbed. Only the main shares of the kinetic energy are given.", "The values leave out spin–orbit coupling.", "The remaining notes are on the crystal's structure and ground state.", "The gap in r²SCAN+U may be too narrow, but a U on Mo or W can also open a gap in a crystal that is really a metal.", "The magnetic orders were compared without spin–orbit coupling, which is strong on W, and can change which is lowest.", "r²SCAN+U can choose the wrong magnetic order, or give one to a crystal that really has none."], "caution": "Some of these results are doubtful; see the notes after them.", "values": {"infrared_active_lines": 14, "strongest_line_cm-1": null, "as_calculated_for_the_unstable_structure": {"strongest_line_cm-1": 524, "its_intensity_km_per_mol": 2683, "total_intensity_km_per_mol": 9769, "highest_polar_longitudinal_frequency_cm-1": 811, "lines": [{"frequency_cm-1": -103, "symmetry": "E (⊥ c)", "relative_intensity": 92, "raman_active": true, "kinetic_energy": "O 74%", "motion": "stretches W–O and V–O"}, {"frequency_cm-1": 142, "symmetry": "E (⊥ c)", "relative_intensity": 0, "raman_active": true, "kinetic_energy": "W 55%, O 28%, V 17%"}, {"frequency_cm-1": 144, "symmetry": "B1", "relative_intensity": null, "raman_active": true, "kinetic_energy": "W 82%"}, {"frequency_cm-1": 158, "symmetry": "B2", "relative_intensity": null, "raman_active": true, "kinetic_energy": "O 100%"}, {"frequency_cm-1": 217, "symmetry": "E (⊥ c)", "relative_intensity": 6, "raman_active": true, "kinetic_energy": "O 37%, W 37%, V 26%"}, {"frequency_cm-1": 257, "symmetry": "E (⊥ c)", "relative_intensity": 3, "raman_active": true, "kinetic_energy": "O 68%, V 18%"}, {"frequency_cm-1": 268, "symmetry": "A1 (∥ c)", "relative_intensity": 39, "raman_active": true, "kinetic_energy": "O 74%, W 24%", "motion": "stretches W–O"}, {"frequency_cm-1": 274, "symmetry": "B2", "relative_intensity": null, "raman_active": true, "kinetic_energy": "O 100%"}, {"frequency_cm-1": 281, "symmetry": "A2", "relative_intensity": null, "raman_active": false, "kinetic_energy": "O 100%"}, {"frequency_cm-1": 284, "symmetry": "E (⊥ c)", "relative_intensity": 24, "raman_active": true, "kinetic_energy": "O 65%, V 35%"}, {"frequency_cm-1": 339, "symmetry": "E (⊥ c)", "relative_intensity": 34, "raman_active": true, "kinetic_energy": "V 68%, O 18%"}, {"frequency_cm-1": 372, "symmetry": "B1", "relative_intensity": null, "raman_active": true, "kinetic_energy": "V 79%"}, {"frequency_cm-1": 374, "symmetry": "A1 (∥ c)", "relative_intensity": 9, "raman_active": true, "kinetic_energy": "V 66%, O 22%"}, {"frequency_cm-1": 400, "symmetry": "A2", "relative_intensity": null, "raman_active": false, "kinetic_energy": "O 100%"}, {"frequency_cm-1": 447, "symmetry": "B1", "relative_intensity": null, "raman_active": true, "kinetic_energy": "O 92%", "motion": "stretches V–O"}, {"frequency_cm-1": 454, "symmetry": "E (⊥ c)", "relative_intensity": 18, "raman_active": true, "kinetic_energy": "O 99%", "motion": "stretches W–O"}, {"frequency_cm-1": 524, "symmetry": "E (⊥ c)", "relative_intensity": 100, "raman_active": true, "kinetic_energy": "O 93%", "motion": "stretches V–O"}, {"frequency_cm-1": 539, "symmetry": "A1 (∥ c)", "relative_intensity": 22, "raman_active": true, "kinetic_energy": "O 85%", "motion": "stretches V–O"}, {"frequency_cm-1": 560, "symmetry": "B1", "relative_intensity": null, "raman_active": true, "kinetic_energy": "O 97%", "motion": "stretches W–O"}, {"frequency_cm-1": 587, "symmetry": "E (⊥ c)", "relative_intensity": 12, "raman_active": true, "kinetic_energy": "O 96%", "motion": "stretches W–O"}, {"frequency_cm-1": 632, "symmetry": "A1 (∥ c)", "relative_intensity": 2, "raman_active": true, "kinetic_energy": "O 98%", "motion": "stretches W–O and V–O"}, {"frequency_cm-1": 662, "symmetry": "B1", "relative_intensity": null, "raman_active": true, "kinetic_energy": "O 99%", "motion": "stretches V–O"}, {"frequency_cm-1": 743, "symmetry": "A1 (∥ c)", "relative_intensity": 3, "raman_active": true, "kinetic_energy": "O 99%", "motion": "stretches W–O and V–O"}, {"frequency_cm-1": 836, "symmetry": "B1", "relative_intensity": null, "raman_active": true, "kinetic_energy": "O 100%", "motion": "stretches W–O"}]}}, "structure": {"cell": {"a": 6.457, "c": 6.288}, "sites": [["V", "4a", 0, 0, 0], ["W", "4a", 0, 0, 0.4857], ["O", "8b", 0, 0.2037, 0.7487], ["O", "8b", 0, 0.194, 0.2487]], "relaxed_in": "r²SCAN+U (U = 1 eV on V and 3 eV on W)", "starting_structure": "a calculated one from the Alexandria database"}, "ground_state": {"method": "r²SCAN+U", "program": "dft", "energy_above_hull_meV_per_atom": 22, "magnetic_order": "ferromagnetic"}, "notes_on_the_results": {"notes": ["The second strongest line, at 103i cm⁻¹, is 92% as strong as the strongest, so a small error could make them change places. No line or strength counts as a value, since the structure is unstable.", "The Born charges, as means over directions and each element's atoms, are 3.44 for V, 7.65 for W and −2.77 for O. A line's dipole needn't follow from the mean Born charges, since their principal values run from 2.46 to 4.24 for V, from 6.36 to 9.89 for W and from −6.10 to −1.14 for O.", "An imaginary frequency means that in r²SCAN+U the crystal would distort along that vibration. Moving the atoms along the vibration at 103i cm⁻¹ would lower the space group to Cc or Cm, or further, depending on how its components are combined.", "The remaining notes are on the crystal's structure and ground state.", "The crystal lies 22 meV per atom above another structure of this formula, one built by analogy with a form of CrWO₄, in space group Cmmm.", "The gap depends on the magnetic order: on the k-points of the final runs in r²SCAN+U, an order with opposed spins at +3.9 meV per V or W atom has a gap about 0.5 eV wider than the given order's."]}, "run_times": {"this_property": ["r²SCAN+U finite-difference Γ-point phonons with their ground state (12 atoms, 256 k-points, spin-polarised): 5.0 min on 16 vCPUs (AMD EPYC).", "r²SCAN+U single point with Berry-phase polarisation (12 atoms, 7×7×7 k-mesh, spin-polarised): 25 s on 4 vCPUs (AMD EPYC).", "r²SCAN+U single point with Berry-phase polarisation, 14 runs (12 atoms, 7×7×7 k-mesh, spin-polarised): 10 s to 1.8 min each on 16 vCPUs, summing to 8.3 min.", "HSE06 single point (12 atoms, 4×4×4 k-mesh, spin-polarised): 67 s on 16 vCPUs (AMD EPYC).", "HSE06 DFPT permittivity and Born charges with their ground state (12 atoms, 4×4×4 k-mesh, 4×4×4 k-mesh for the field's response in a reduced basis, 8×8×8 k-mesh for the sum of the electric susceptibility, 3×3×3 k-mesh for the exact exchange in that response, spin-polarised): 18 min on 32 vCPUs (AMD EPYC).", "Together these used 13 vCPU-hours."]}}